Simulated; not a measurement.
{"formula": "SiC", "space_group": "P6_3mc", "property": "point defect", "of": {"defect": "C vacancy", "site": ["C", "2b", "1/3", "2/3", 0.2186]}, "method": {"name": "HSE06 supercell at one k-point, with the atoms relaxed from where r²SCAN left them after a search in PBEsol, and corrected for its size, with r²SCAN's changes of energy in a larger supercell of 304 atoms", "program": "VASP 6.6.1, with our DFT code for the band gap and the permittivities, and pydefect 0.10.1 for the correction", "known_error": "Seven anion vacancies' levels were 0.5 eV from measured ones on average; those tests had no larger supercell and no relaxation in the hybrid."}, "notes": ["An element's sites are numbered in the order in which the structure lists them.", "The remaining notes are on the crystal's structure and ground state.", "The gap in r²SCAN is typically 20 to 30% too narrow, by our tests."], "caution": "Some of these results are doubtful; see the notes after them.", "values": {"host_band_gap_eV": 2.66, "stable_charges": [2, 1, 0], "transition_levels": [{"charges": "+2/+1", "above_valence_band_eV": 1.68, "below_conduction_band_eV": 0.97}, {"charges": "+1/0", "above_valence_band_eV": 1.78, "below_conduction_band_eV": 0.87}], "capture_of_a_carrier": {"charge_before": 1, "captures": "hole", "zero_phonon_line_eV": 1.68, "relaxation_energy_eV": 0.63, "mean_phonon_energy_meV": 66, "huang_rhys_factor": 9.5, "classical_barrier_to_nonradiative_capture_eV": 0.44, "emission_peak_if_radiative_eV": 1.05, "emission_width_at_300_K_eV": 0.52}}, "structure": {"cell": {"a": 3.079, "c": 20.137}, "sites": [["Si", "2a", 0, 0, 0], ["Si", "2b", "1/3", "2/3", 0.1249], ["Si", "2b", "1/3", "2/3", 0.3751], ["Si", "2b", "1/3", "2/3", 0.75], ["C", "2a", 0, 0, 0.0938], ["C", "2b", "1/3", "2/3", 0.2186], ["C", "2b", "1/3", "2/3", 0.4688], ["C", "2b", "1/3", "2/3", 0.844]], "relaxed_in": "r²SCAN", "starting_structure": "a measured one from the Crystallography Open Database"}, "ground_state": {"method": "r²SCAN", "program": "our DFT code", "energy_above_hull_meV_per_atom": 0, "magnetic_order": "none"}, "notes_on_the_results": {"notes": ["Charges from +4 to −2 were calculated, in a supercell of 144 atoms whose images lie 9.2 Å apart. There, at one mean-value k-point, away from Γ, VASP relaxed 54 defect structures with PBEsol, and then, with r²SCAN, the best at each charge that the defect held. A relaxation stops, often at its first step in the second functional, once it is predicted to gain under 4 meV more in the first or 8 meV in the second, and that gain is counted. One that runs out of steps may have up to 50 meV left. The size correction (after Kumagai and Oba) uses a static permittivity of 9.8 to 10.1 by axis. Each of three sites of C had its own search through the charges. The numbers here are for the site C2, on which the defect costs least in r²SCAN, to within 0.1 eV, in mid-gap. Of the four sites that C has, only three were calculated.", "VASP then relaxed the perfect cell and five of the defect's structures in HSE06, on the same lattice. The perfect cell's atoms hardly moved. The valence-band top is the perfect cell's highest level, moved by r²SCAN's step from its k-point to the true top, and the gap of 2.7 eV is HSE06's by our DFT code.", "With r²SCAN, VASP also relaxed the states that are stable or nearly so in a larger supercell, of 304 atoms whose images lie 13.4 Å apart, and corrected them likewise. That changed their energies by +0.23 eV at +2, +0.25 eV at +1, +0.23 eV at 0, +0.20 eV at −1 and +0.14 eV at −2. HSE06 wasn't run in that cell, and its energies at those charges are given the same changes.", "As the Fermi level rises through the gap, the defect's charge goes from +2 to +1, then 0. (+2/+1) lies 1.68 eV above the valence-band top and 0.97 eV below the conduction-band bottom. (+1/0) lies 1.78 eV above the valence-band top and 0.87 eV below the conduction-band bottom. No negative state was found to be stable in the gap (though the crossing (0/−1) lies only 0.21 eV inside the conduction band).", "Counting from the valence-band top, the study from r²SCAN's energies, in the same gap, has (+2/+1) at 1.67 eV; (+1/0) at 1.91 eV.", "At a charge of +2, its 4 nearest Si (at first 1.89 Å away) move about 0.15 Å outwards. At a charge of +1, with one unpaired electron and 52% of the atoms' spin on three Si, its 4 nearest Si (at first 1.89 Å away) move about 0.05 Å outwards. At a charge of 0, its 4 nearest Si (at first 1.89 Å away) move about 0.05 Å inwards.", "At a charge of −2 it can rearrange, but the best such structure that was found misses being stable by 0.35 eV where it comes nearest: its 4 nearest Si (at first 1.89 Å away) move by up to 0.6 Å inwards.", "The defect's own relaxation in HSE06 gained 0.00 eV at +2, 0.00 eV at +1, 0.01 eV at 0, 0.01 eV at −1 and 0.01 eV at −2.", "At a charge of +1 the defect can capture a hole from the valence-band top, which frees 1.68 eV. The atoms then move, by 1.8 amu^½ Å in mass-weighted distance, and give 0.63 eV to phonons, so the emission peaks at 1.05 eV. Of that relaxation, 0.08 eV is the correction for the cell's size, mostly for the ions' polarisation beyond it. The motion and its forces are only those within the cell. By the forces that set off that motion, the phonons' mean energy is 66 meV, and so the Huang–Rhys factor is 9.5. That makes the band 0.48 eV wide at half its height in the cold, and 0.52 eV at 300 K. The two states' parabolas cross 0.44 eV up, which is the classical barrier to capture without light. Any error in HSE06's gap passes into these energies. Stiff modes rule the phonons' mean energy, so the Huang–Rhys factor is a lower bound. In our one test, HSE06 put the emission of C in GaN 0.6 eV too low.", "The levels on the other sites are only for information, and are from r²SCAN's energies in the first supercell, counted from HSE06's valence-band top. On C3 it costs 0.06 eV less in mid-gap, and has (+2/+1) at 1.73 eV; (+1/0) at 1.99 eV. On C4 it costs 0.04 eV more in mid-gap, and has (+2/+1) at 1.71 eV; (+1/0) at 2.00 eV.", "The charge +1 is stable by only 0.05 eV, which is within this method's error, so it may not be stable at all. HSE06 often makes so wide a gap too narrow, by a few tenths of an eV or, in the widest, by over 2 eV, so levels may lie further from one edge or both than is given, and one just inside the true gap may be missed.", "The remaining notes are on the crystal's structure and ground state.", "One structure of this formula that might lie lower, SiC (a second form in space group R3m, with 98 atoms in its primitive cell), went uncalculated, so the energy above the hull may be too low."]}, "run_times": {"this_property": ["Our DFT code, r²SCAN single point (16 atoms, 128 k-points): 8 s on 4 vCPUs (AMD EPYC).", "Our DFT code, HSE06 single point (16 atoms, 128 k-points): 29 s on 16 vCPUs (AMD EPYC).", "Our DFT code, r²SCAN single point with band energies (16 atoms, 200 k-points, bands at 4 k-points): 8 s on 4 vCPUs (AMD EPYC).", "Our DFT code, r²SCAN DFPT Γ-point phonons, permittivity and Born charges with their ground state (16 atoms, 128 k-points, further k-points of its own for the field's response): 30 s on 16 vCPUs (AMD EPYC).", "pydefect, finite-size charge corrections, 67 runs: 2 to 5 s each on 4 vCPUs, summing to 3.3 min.", "Its runs, timed or not, include those on the perfect crystal, and the semilocal search for the defect's structures."]}}